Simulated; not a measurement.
{"formula": "GeSi15", "space_group": "P1", "property": "relaxed structure and formation energy", "method": {"name": "r²SCAN", "program": "dft", "known_error": "On alloys and other crystals with few anions or none in our tests, it missed measured formation enthalpies by 0.05 eV per atom and volumes by 1.5% on average. Its competing phases and elements may have used one too. Put on one zero, their energies agreed within 0.13 meV per atom in nine of ten, but about one magnetic run in fifty ended in another state."}, "notes": ["A learned potential took the relaxation's first steps, and DFT finished it. No distortion of lower symmetry was looked for, except any that an order of spins or orbitals brings, so the crystal may be unstable against one.", "The hull is built from a list of measured and predicted phases of these elements, in the same method. Most of those were relaxed by a learned potential and then loosely by DFT, which in a few left the potential's cell as it was.", "A label such as Ge1 counts that element's sites, in the structure's order.", "The formation energy is relative to diamond Ge and diamond Si.", "Our list of phases has no other structure of this formula, so none was compared."], "caution": "Some of these results are doubtful; see the notes after them.", "values": {"formation_energy_eV_per_atom": 0.002, "energy_above_hull_meV_per_atom": 2, "cohesive_energy_eV_per_atom": 4.62, "band_gap_eV": 0.76, "density_g_per_cm3": 2.52, "volume_Å3_per_atom": 20.31, "magnetic_order": "none", "dimensions_of_bonding": 3, "is_polar": true, "nearest_neighbours_Å": {"Si–Si": 2.35, "Ge–Si": 2.39}, "neighbours": {"Ge1 and Ge2": "4 Si at 2.39 to 2.40 Å [tetrahedron]", "Si1, Si3, Si14, Si24, Si26 and Si30": "3 Si at 2.35 to 2.36 Å and 1 Ge at 2.39 to 2.40 Å", "Si2, Si4, Si5, Si6, Si7, Si9, Si10, Si11, Si12, Si13, Si15, Si16, Si17, Si18, Si19, Si20, Si21, Si22, Si23, Si25, Si27, Si28 and Si29": "4 Si at 2.35 to 2.36 Å [tetrahedron]", "Si8": "2 Si at 2.35 Å and 2 Ge at 2.39 Å"}, "shortest_distances_of_other_pairs_Å": {"Ge–Ge": 3.88}, "lowest_mixture_of_other_formulas": [{"formula": "Si", "share_of_atoms": 0.938}, {"formula": "Ge", "share_of_atoms": 0.062}], "energy_above_that_mixture_meV_per_atom": 2}, "structure": {"cell": {"a": 7.718, "b": 8.628, "c": 11.573, "alpha": 107.35, "beta": 90, "gamma": 116.57}, "sites": [["Ge", "1a", 0, 0, 0], ["Ge", "1a", 0.1883, 0.8741, 0.2509], ["Si", "1a", 0.0295, 0.5575, 0.1235], ["Si", "1a", 0.0632, 0.6244, 0.7505], ["Si", "1a", 0.0952, 0.1892, 0.8727], ["Si", "1a", 0.125, 0.2498, 0.5003], ["Si", "1a", 0.1564, 0.8118, 0.6255], ["Si", "1a", 0.2192, 0.4371, 0.3753], ["Si", "1a", 0.2507, 0.4994, 0.9998], ["Si", "1a", 0.2864, 0.0656, 0.1255], ["Si", "1a", 0.3133, 0.1243, 0.7494], ["Si", "1a", 0.3443, 0.6876, 0.8758], ["Si", "1a", 0.3757, 0.749, 0.5016], ["Si", "1a", 0.4065, 0.3117, 0.6246], ["Si", "1a", 0.4391, 0.3762, 0.2508], ["Si", "1a", 0.4725, 0.9376, 0.3781], ["Si", "1a", 0.5012, 0.0001, 0.0001], ["Si", "1a", 0.5316, 0.5623, 0.1253], ["Si", "1a", 0.5619, 0.6235, 0.7506], ["Si", "1a", 0.5939, 0.1865, 0.8748], ["Si", "1a", 0.6264, 0.2507, 0.5004], ["Si", "1a", 0.6566, 0.8118, 0.6265], ["Si", "1a", 0.6871, 0.8742, 0.251], ["Si", "1a", 0.7196, 0.4383, 0.3757], ["Si", "1a", 0.7492, 0.4979, 1], ["Si", "1a", 0.7789, 0.0629, 0.1275], ["Si", "1a", 0.8126, 0.1252, 0.7495], ["Si", "1a", 0.8421, 0.6828, 0.874], ["Si", "1a", 0.8749, 0.7499, 0.5014], ["Si", "1a", 0.9071, 0.313, 0.6251], ["Si", "1a", 0.9375, 0.3747, 0.251], ["Si", "1a", 0.9664, 0.9376, 0.377]], "relaxed_in": "r²SCAN", "before_relaxation": {"source": "a calculated one from the Open Quantum Materials Database", "space_group": "P1", "cell": {"a": 7.751, "b": 8.665, "c": 11.628, "alpha": 107.35, "beta": 90, "gamma": 116.57}, "sites": [["Ge", "1a", 0, 0, 0], ["Ge", "1a", 0.1885, 0.8743, 0.2512], ["Si", "1a", 0.0291, 0.5568, 0.1234], ["Si", "1a", 0.0635, 0.6245, 0.7503], ["Si", "1a", 0.0956, 0.1899, 0.8725], ["Si", "1a", 0.1252, 0.2501, 0.5007], ["Si", "1a", 0.1566, 0.812, 0.6256], ["Si", "1a", 0.2193, 0.4372, 0.3757], ["Si", "1a", 0.2511, 0.4997, 0.9999], ["Si", "1a", 0.2877, 0.0666, 0.1256], ["Si", "1a", 0.3136, 0.1244, 0.7495], ["Si", "1a", 0.3445, 0.6877, 0.8757], ["Si", "1a", 0.3759, 0.749, 0.5018], ["Si", "1a", 0.4066, 0.3118, 0.6248], ["Si", "1a", 0.4396, 0.3767, 0.2512], ["Si", "1a", 0.4733, 0.938, 0.3788], ["Si", "1a", 0.5015, 0.0001, 0], ["Si", "1a", 0.5319, 0.5626, 0.1255], ["Si", "1a", 0.5618, 0.6234, 0.7505], ["Si", "1a", 0.5939, 0.1864, 0.8747], ["Si", "1a", 0.6268, 0.251, 0.5008], ["Si", "1a", 0.6567, 0.8119, 0.6267], ["Si", "1a", 0.6872, 0.8743, 0.2513], ["Si", "1a", 0.7199, 0.4386, 0.3762], ["Si", "1a", 0.749, 0.4978, 1], ["Si", "1a", 0.7785, 0.063, 0.1279], ["Si", "1a", 0.8127, 0.1253, 0.7495], ["Si", "1a", 0.8417, 0.6819, 0.8736], ["Si", "1a", 0.8751, 0.7501, 0.5016], ["Si", "1a", 0.9072, 0.3131, 0.6254], ["Si", "1a", 0.9375, 0.3748, 0.2512], ["Si", "1a", 0.9661, 0.9381, 0.3777]]}}, "notes_on_the_results": {"notes": ["No moments survive from a start with parallel spins.", "Whether the band gap is direct is left open, since the calculated cell is nearly 16 copies of a smaller one, whose bands it folds together.", "At its size, the gap in r²SCAN is typically 20 to 40% too narrow, by our tests, and can be under half the real one."]}, "run_times": {"relaxation_and_ground_state": ["The learned potential PET-MAD, first guess at the structure, which DFT may not use (32 atoms): 15 s on 4 vCPUs (AMD EPYC).", "r²SCAN single point, 2 runs (32 atoms): 19 s (18 k-points, spin-polarised) and 29 s (75 k-points) on 16 vCPUs (AMD EPYC).", "r²SCAN relaxation (32 atoms, 48 k-points, 4 steps): 35 s on 16 vCPUs (AMD EPYC).", "r²SCAN single point with band energies, 5 runs (32 atoms, 48 k-points): from 26 s (bands at 15 k-points) to 74 s (bands at 145 k-points) on 16 vCPUs (AMD EPYC), summing to 3.5 min.", "Together these used 80 vCPU-minutes."]}}